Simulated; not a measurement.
{"formula": "Ti6FeCo5", "space_group": "Cmmm", "property": "relaxed structure and formation energy", "method": {"name": "r²SCAN", "program": "dft", "known_error": "On magnetic metals in our tests, it missed measured formation enthalpies by 0.08 eV per atom and volumes by 2% on average."}, "notes": ["A learned potential took the relaxation's first steps, and DFT finished it. No distortion of lower symmetry was looked for, except any that an order of spins or orbitals brings, so the crystal may be unstable against one.", "The hull is built from a list of measured and predicted phases of these elements, in the same method. Most of those were relaxed by a learned potential and then loosely by DFT, which in a few left the potential's cell as it was.", "In our tests the cohesive energies of 22 transition metals missed by 0.4 eV per atom on average, and a compound carries its elements' errors in proportion.", "The states at the Fermi level are averaged over about 0.1 eV.", "A label such as Ti1 counts that element's sites, in the structure's order.", "The formation energy is relative to ω-Ti (lower in r²SCAN than its usual form), ferromagnetic bcc Fe and ferromagnetic fcc Co (lower in r²SCAN than its usual form).", "Our list of phases has no other structure of this formula, so none was compared.", "r²SCAN puts the magnetic metals Cr, Fe and Co too low in energy beside many of their compounds, so one that has been made can seem unstable, most of all where that element is among its competing phases. In our tests, the formation energies of CoSb, Co₂P, Zr₂Co, HfCo₂, FeGe, FeSi and Cr₃Si lay about 0.1 to 0.2 eV per atom above measured ones, but those of Pt's alloys with Cr or Fe (CrPt₃, FePt, FePt₃ and Fe₃Pt) lay about as far below.", "r²SCAN can give a metal moments that are too large, or that the real one lacks, and can choose the wrong order."], "values": {"formation_energy_eV_per_atom": -0.383, "energy_above_hull_meV_per_atom": 0, "cohesive_energy_eV_per_atom": 5.08, "band_gap_eV": 0.0, "states_at_fermi_level_per_eV_per_atom": 0.55, "unenhanced_sommerfeld_coefficient_mJ_per_K2_per_mol_of_atoms": 1.3, "density_g_per_cm3": 6.63, "volume_Å3_per_atom": 13.31, "magnetic_order": "ferromagnetic", "kind_of_order_is_decided_in_this_method": true, "net_moment_μB_per_formula_unit": 4.48, "dimensions_of_bonding": 3, "is_polar": false, "nearest_neighbours_Å": {"Ti–Fe": 2.57, "Ti–Co": 2.58}, "neighbours": {"Ti1": "2 Fe at 2.58 Å, 6 Co (2 at 2.58 and 4 at 2.59 Å) and 6 Ti (1 at 2.96, 4 at 2.98 and 1 at 3.01 Å)", "Ti2": "1 Fe at 2.57 Å, 7 Co (3 at 2.58, 3 at 2.59 and 1 at 2.60 Å) and 6 Ti (1 at 2.97, 2 at 2.98 and 3 at 3.00 Å)", "Fe": "8 Ti (4 at 2.57 and 4 at 2.58 Å) and 6 Co at 2.99 Å", "Co1": "8 Ti (4 at 2.58 and 4 at 2.59 Å), 4 Co at 2.98 Å and 2 Fe at 2.99 Å", "Co2": "8 Ti (6 at 2.58 and 2 at 2.59 Å), 4 Co (2 at 2.98 and 2 at 2.99 Å) and 2 Fe at 2.99 Å", "Co3": "8 Ti (6 at 2.59 and 2 at 2.60 Å) and 6 Co (2 at 2.98 and 4 at 2.99 Å)"}, "lowest_mixture_of_other_formulas": [{"formula": "Ti4FeCo3", "space_group": "P4/mmm", "share_of_atoms": 0.667, "formation_energy_eV_per_atom": -0.369, "structure_is_from": "Alexandria"}, {"formula": "TiCo", "space_group": "Pm-3m", "share_of_atoms": 0.333, "formation_energy_eV_per_atom": -0.408, "structure_is_from": "the Materials Project"}], "energy_above_that_mixture_meV_per_atom": -1}, "structure": {"cell": {"a": 4.222, "b": 12.668, "c": 5.973}, "sites": [["Ti", "4k", 0, 0, 0.2477], ["Ti", "8n", 0, 0.3344, 0.249], ["Fe", "2b", 0.5, 0, 0], ["Co", "2c", 0.5, 0, 0.5], ["Co", "4i", 0, 0.1673, 0], ["Co", "4j", 0, 0.1666, 0.5]], "relaxed_in": "r²SCAN", "before_relaxation": {"source": "a calculated one from the Alexandria database", "space_group": "Cmmm", "cell": {"a": 4.209, "b": 12.627, "c": 5.947}, "sites": [["Ti", "4k", 0, 0, 0.2484], ["Ti", "8n", 0, 0.3342, 0.2493], ["Fe", "2b", 0.5, 0, 0], ["Co", "2c", 0.5, 0, 0.5], ["Co", "4i", 0, 0.1671, 0], ["Co", "4j", 0, 0.1668, 0.5]]}}, "notes_on_the_results": {"notes": ["The relaxed crystal is itself among the listed phases, one from Alexandria."]}, "run_times": {"relaxation_and_ground_state": ["The learned potential PET-OMat, first guess at the structure, which DFT may not use (12 atoms): 7 s on 4 vCPUs (AMD EPYC).", "r²SCAN single point, 2 runs (12 atoms): 16 s (320 k-points, light settings) and 23 s (72 k-points, spin-polarised) on 4 vCPUs (AMD EPYC).", "r²SCAN single point, 47 runs (spin-polarised): from 32 s (12 atoms, 320 k-points, light settings) to 22 min (24 atoms, 210 k-points, light settings) on 16 vCPUs, summing to 3.0 h.", "r²SCAN relaxation, 4 runs (spin-polarised): from 2.1 min (12 atoms, 270 k-points, 5 steps) to 12 min (24 atoms, 150 k-points, 6 steps) on 16 vCPUs (Intel Xeon), summing to 29 min.", "r²SCAN single point with band energies (12 atoms, 540 k-points, bands at 244 k-points, spin-polarised): 98 s on 16 vCPUs (Intel Xeon).", "Together these used 56 vCPU-hours."]}}